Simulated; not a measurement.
{"formula": "CuCr4Se8", "space_group": "F-43m", "property": "relaxed structure and formation energy", "method": {"name": "r²SCAN", "program": "dft", "known_error": "On magnetic metals in our tests, it missed measured formation enthalpies by 0.08 eV per atom and volumes by 2% on average. Its competing phases and elements may have used any of our builds. Put on one zero, their energies agreed within 0.13 meV per atom in nine of ten, but about one magnetic run in fifty ended in another state."}, "notes": ["The hull is built from a list of measured and predicted phases of these elements, in the same method. Most of those were relaxed by a learned potential and then loosely by DFT, which in a few left the potential's cell as it was.", "In our tests the cohesive energies of 22 transition metals missed by 0.4 eV per atom on average, and a compound carries its elements' errors in proportion.", "The states at the Fermi level are averaged over about 0.1 eV.", "A label such as Se1 counts that element's sites, in the structure's order.", "The formation energy is relative to fcc Cu, antiferromagnetic bcc Cr and trigonal Se.", "Our list of phases has no other structure of this formula, so none was compared.", "Without a U, r²SCAN can turn an insulating sulfide or selenide with moments into a metal, as r²SCAN did GaV₄S₈ in our tests, though most such metals had no gap in HSE06 either.", "r²SCAN can give a metal moments that are too large, or that the real one lacks, and can choose the wrong order."], "structure": {"cell": {"a": 10.24}, "sites": [["Cu", "4a", 0, 0, 0], ["Cr", "16e", 0.3808, 0.3808, 0.3808], ["Se", "16e", 0.1325, 0.1325, 0.1325], ["Se", "16e", 0.6226, 0.6226, 0.6226]], "relaxed_in": "r²SCAN", "before_relaxation": {"source": "a guess, made by putting other elements into a known structure and scaling its cell", "space_group": "F-43m", "cell": {"a": 9.97}, "sites": [["Cu", "4a", 0, 0, 0], ["Cr", "16e", 0.378, 0.378, 0.378], ["Se", "16e", 0.1374, 0.1374, 0.1374], ["Se", "16e", 0.6143, 0.6143, 0.6143]]}}, "values": {"formation_energy_eV_per_atom": -0.68, "energy_above_hull_meV_per_atom": 22, "cohesive_energy_eV_per_atom": 3.61, "band_gap_eV": 0.0, "states_at_fermi_level_per_eV_per_atom": 0.42, "unenhanced_sommerfeld_coefficient_mJ_per_K2_per_mol_of_atoms": 0.98, "density_g_per_cm3": 5.59, "volume_Å3_per_atom": 20.65, "magnetic_order": "ferromagnetic", "kind_of_order_is_decided_in_this_method": true, "net_moment_μB_per_formula_unit": 10.1, "dimensions_of_bonding": 3, "is_polar": false, "nearest_neighbours_Å": {"Cu–Se": 2.35, "Cr–Se": 2.48}, "neighbours": {"Cu": "4 Se at 2.35 Å [CuSe₄ tetrahedron]", "Cr": "6 Se (3 at 2.48 and 3 at 2.55 Å) [CrSe₆ octahedron, angles 84 to 92°]", "Se1": "1 Cu at 2.35 Å and 3 Cr at 2.55 Å", "Se2": "3 Cr at 2.48 Å"}, "shortest_distances_of_other_pairs_Å": {"Cr–Cr": 3.45}, "lowest_mixture_of_other_formulas": [{"formula": "CuCr2Se4", "space_group": "Fd-3m", "share_of_atoms": 0.538, "formation_energy_eV_per_atom": -0.709, "structure_is_from": "the Materials Project"}, {"formula": "Cr2Se3", "space_group": "R-3", "share_of_atoms": 0.385, "formation_energy_eV_per_atom": -0.834, "structure_is_from": "the Materials Project"}, {"formula": "Se", "share_of_atoms": 0.077}], "energy_above_that_mixture_meV_per_atom": 22}, "notes_on_the_results": {"notes": ["DFT reaches this structure both by itself and after a learned potential has taken the relaxation's first steps. No distortion of lower symmetry was looked for, except any that an order of spins or orbitals brings, so the crystal may be unstable against one.", "Through its 4 Se, Cu shares corners with 12 Cr. Through its 6 Se, Cr shares edges with 6 Cr, and corners with 3 Cu."]}, "run_times": {"relaxation_and_ground_state": ["The learned potential PET-OMat, first guess at the structure, which DFT may not use (13 atoms): 10 s on 4 vCPUs (AMD EPYC).", "r²SCAN single point, 7 runs (13 atoms): from 10 s (5×5×5 k-mesh, light settings) to 31 s (5×5×5 k-mesh, spin-polarised, light settings) on 4 vCPUs (AMD EPYC), summing to 2.3 min.", "r²SCAN single point, 5 runs (26 atoms, spin-polarised): from 16 s (64 k-points, light settings) to 49 s (196 k-points) on 16 vCPUs, summing to 2.5 min.", "r²SCAN relaxation, 2 runs (spin-polarised): 18 s (13 atoms, 6×6×6 k-mesh, 5 steps) and 49 s (26 atoms, 108 k-points, 6 steps) on 16 vCPUs (AMD EPYC).", "r²SCAN relaxation (13 atoms, 4×4×4 k-mesh, spin-polarised, 5 steps): 27 s on 4 vCPUs (AMD EPYC).", "r²SCAN single point with band energies (13 atoms, 7×7×7 k-mesh, bands at 47 k-points, spin-polarised): 26 s on 16 vCPUs (Intel Xeon).", "Together these used 76 vCPU-minutes."]}}